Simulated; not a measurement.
{"formula": "SrSb2O6", "space_group": "P-31m", "property": "Seebeck coefficient against doping and temperature", "of": {"carriers": "holes"}, "method": {"name": "Boltzmann equation at a constant relaxation time, on HSE06's bands with spin–orbit coupling, as our own script fitted them to its levels and r²SCAN's", "program": "The DFT code and BoltzTraP2 26.3.1"}, "notes": ["BoltzTraP2 interpolated the bands from 65 k-points that symmetry leaves distinct, and misses further points near the edges by about 3 meV.", "Each mass is that of one parabolic band with as many holes and the same conductivity or Seebeck coefficient.", "The values without an axis are for grains of all orientations side by side.", "While one sign of carrier conducts, the coefficient depends on how the relaxation time changes with energy, and not on its length. The second set of values has scattering in proportion to the density of states, which in doped crystals missed measurements by more, nearly always falling short, and sometimes had the wrong sign.", "Doping only moves the Fermi level in the static crystal's bands, which is crude at 10²¹ per cm³. Phonon drag and polarons are left out, and whether the crystal can be so doped or so heated isn't calculated.", "The remaining notes are on the crystal's structure and ground state.", "The gap in r²SCAN is typically 20 to 30% too narrow, by our tests."], "caution": "Some of these results are doubtful; see the notes after them.", "structure": {"cell": {"a": 5.291, "c": 5.397}, "sites": [["Sr", "1a", 0, 0, 0], ["Sb", "2d", "1/3", "2/3", 0.5], ["O", "6k", 0.3771, 0, 0.2951]], "relaxed_in": "r²SCAN", "starting_structure": "a measured one from the Crystallography Open Database"}, "values": {"net_doping_per_cm3": [1e+18, 1e+19, 1e+20, 1e+21], "seebeck_coefficient_microvolt_per_K": {"300 K": [793, 595, 397, 205], "600 K": [864, 666, 468, 270], "900 K": [906, 708, 509, 312]}, "seebeck_coefficient_with_scattering_by_density_of_states_microvolt_per_K": {"300 K": [729, 531, 335, 153], "600 K": [826, 627, 429, 236], "900 K": [886, 688, 490, 294]}, "seebeck_coefficient_by_axis_microvolt_per_K": {"a": {"300 K": [802, 604, 406, 214], "600 K": [876, 678, 480, 283], "900 K": [922, 723, 525, 328]}, "c": {"300 K": [786, 588, 390, 198], "600 K": [852, 654, 456, 258], "900 K": [889, 690, 492, 294]}}, "conductivity_over_relaxation_time_1e18_per_ohm_m_s": {"300 K": [0.0047, 0.047, 0.47, 4.4], "600 K": [0.0033, 0.033, 0.33, 3.1], "900 K": [0.0025, 0.025, 0.25, 2.5]}, "conductivity_over_relaxation_time_by_axis_1e18_per_ohm_m_s": {"a": {"300 K": [0.0032, 0.032, 0.31, 3.0], "600 K": [0.0024, 0.024, 0.24, 2.3], "900 K": [0.002, 0.02, 0.2, 1.9]}, "c": {"300 K": [0.0079, 0.078, 0.78, 7.3], "600 K": [0.0051, 0.051, 0.51, 4.8], "900 K": [0.0037, 0.037, 0.37, 3.5]}}, "fermi_level_below_the_valence_band_top_eV": {"300 K": [-0.18, -0.12, -0.06, 0.01], "600 K": [-0.41, -0.3, -0.18, -0.05], "900 K": [-0.67, -0.49, -0.31, -0.13]}, "conductivity_mass_in_electron_masses": {"300 K": [6.0, 6.0, 6.0, 6.3], "600 K": [8.6, 8.6, 8.6, 8.9], "900 K": [11, 11, 11, 11]}, "seebeck_mass_in_electron_masses": {"300 K": [10, 10, 10, 10], "600 K": [8.8, 8.8, 8.8, 8.7], "900 K": [8.1, 8.1, 8.1, 8.0]}, "highest_power_factor_over_relaxation_time_1e10_W_per_m_K2_s": {"300 K": 19, "600 K": 23, "900 K": 24}, "doping_at_that_power_factor_per_cm3": {"300 K": 1e+21, "600 K": 1e+21, "900 K": 1e+21}, "seebeck_coefficient_at_that_power_factor_microvolt_per_K": {"300 K": 205, "600 K": 270, "900 K": 312}, "gap_of_these_bands_eV": 4.83}, "ground_state": {"method": "r²SCAN", "program": "dft", "energy_above_hull_meV_per_atom": 0, "magnetic_order": "none"}, "notes_on_the_results": {"notes": ["The holes are so heavy that they may hop rather than move in bands, which the calculation assumes.", "The bands are r²SCAN's, corrected by a fit to HSE06's own levels at 43 k-points. Near the edges the fit misses a point that is left out of it by about 8 meV, on average.", "The bands have a gap of 4.83 eV, against a gap of 3.74 eV in r²SCAN with spin–orbit coupling.", "Within 0.3 eV of their top, the valence bands have maxima at a point near k = (0.33, 0.33, 0.24) (2 valleys), at a point near k = (0.26, −0.13, 0.04) (6 valleys, 0.11 eV lower), at a point near k = (0.67, −0.33, 0.21) (2 valleys, 0.19 eV lower) and at a point near k = (0.43, 0.13, 0.44) (6 valleys, 0.19 eV lower). Here k is in the reciprocal axes of the conventional cell. Valleys with a barrier of under 15 meV between them count as one.", "The highest power factor is sought among the dopings of 10¹⁷ to 10²¹ per cm³ that give the coefficient the carriers' own sign, and leave the Fermi level within 0.5 eV of the gap. At 300, 600 and 900 K it is still rising at one of those limits."], "on_the_method": {"known_error": "In our only tests with gaps over 1 eV in r²SCAN, on three oxides and TiCoSb, whose gaps reach 2.2 eV, it fell short of all 14 measured coefficients, typically by a third."}}, "run_times": {"this_property": ["r²SCAN+SOC single point with band energies, 2 runs (9 atoms, 81 k-points): 9 s (bands at 55 k-points) and 12 s (bands at 44 k-points) on 16 vCPUs (AMD EPYC).", "r²SCAN+SOC single point with band energies, 2 runs (9 atoms, 81 k-points): 13 s (bands at 6 k-points) and 15 s (bands at 13 k-points) on 4 vCPUs (AMD EPYC).", "Gaussian-process model of a hybrid's correction to the bands, 3 runs: 1 to 2 s each on 4 vCPUs (Intel Xeon), summing to 5 s.", "HSE06+SOC single point with band energies, 2 runs (9 atoms, 4×4×4 k-mesh, light settings): 86 s (bands at 12 k-points) and 94 s (bands at 18 k-points) on 16 vCPUs (AMD EPYC).", "BoltzTraP2, band interpolation and Boltzmann transport (9 atoms, 11 bands, 65 irreducible k-points): 12 s on 4 vCPUs (Intel Xeon).", "BoltzTraP2, band interpolation and search for valleys (9 atoms, 11 bands, 65 irreducible k-points): 4 s on 4 vCPUs (Intel Xeon).", "Together these used 57 vCPU-minutes."]}}